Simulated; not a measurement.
{"formula": "BaZnCrF7", "space_group": "P2_1/c", "property": "magnetic ground state among collinear orders", "method": {"name": "r²SCAN+U (U = 1 eV on Cr)", "program": "dft", "known_error": "On oxides and halides with a U in our tests, it told rightly whether a magnet has a net moment or is an antiferromagnet in 158 of 184, missed measured ordered moments by 0.3 μB on average, and gave an order to 10 of 11 that really have none. Its competing phases and elements may have used any of our builds. Put on one zero, their energies agreed within 0.13 meV per atom in nine of ten, but about one magnetic run in fifty ended in another state."}, "notes": ["The moments are spins alone, and a site's is that within a sphere whose radius is about 0.4 of its atom's shortest bond.", "In our tests on five chlorides and bromides, the gap in r²SCAN with a U was up to 1.5 eV too narrow. We have tested no fluoride, whose gap may be several eV too narrow."], "caution": "Some of these results are doubtful; see the notes after them.", "structure": {"cell": {"a": 5.556, "b": 9.862, "c": 9.541, "beta": 93}, "sites": [["Ba", "4e", 0.2412, 0.1804, 0.0014], ["Zn", "4e", 0.1947, 0.6016, 0.8113], ["Cr", "4e", 0.305, 0.6132, 0.1869], ["F", "4e", 0.0228, 0.7058, 0.248], ["F", "4e", 0.1138, 0.5439, 0.6241], ["F", "4e", 0.1386, 0.0489, 0.6291], ["F", "4e", 0.2395, 0.692, 0.0019], ["F", "4e", 0.3868, 0.5424, 0.3653], ["F", "4e", 0.3924, 0.0548, 0.3778], ["F", "4e", 0.4753, 0.7235, 0.7462]], "relaxed_in": "r²SCAN+U (U = 1 eV on Cr)", "starting_structure": "a calculated one from the Materials Project"}, "values": {"magnetic_order": "ferromagnetic", "kind_of_order_is_decided_in_this_method": false, "net_moment_μB_per_formula_unit": 3.0, "magnetisation_T": 0.27, "site_moments_μB": {"Cr": 2.38}}, "ground_state": {"method": "r²SCAN+U", "program": "dft", "energy_above_hull_meV_per_atom": 1}, "notes_on_the_results": {"notes": ["The lowest orders that were compared lie within 1 meV per magnetic atom of each other, so in this method the crystal would order only below about 10 K, if at all, unless other pairs of spins couple more strongly.", "The magnetic order is undecided, since the lowest states are too close to rank with confidence. One of them has opposed spins and no net moment, and the values are for another.", "This is the lowest state found from 14 collinear starts. The gap depends on the order: in r²SCAN+U and on the same k-points, another state, with opposed spins and no net moment, has a gap that is 0.06 eV wider."]}}